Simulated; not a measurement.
{"formula": "Na2PbNpO6", "space_group": "P2_1/c", "property": "Mössbauer parameters", "of": {"nucleus": "237Np"}, "method": {"name": "r²SCAN", "program": "dft", "known_error": "In our tests its isomer shifts missed 6 measured ones by 6 mm/s on average, of a range of 92."}, "notes": ["The parameters are for atoms at rest. They are calculated with harder PAW data than usual. Velocities are for the γ ray of 59.54 keV. The coupling is eQVzz, for the ground level's tabulated quadrupole moment Q of +3886 mb (Stone, IAEA, INDC(NDS)-0833, 2021).", "The isomer shift is against NpAl₂, from the density at the nucleus by a straight line that is fitted to the measured shifts of 6 sites. So few sites, of which only one is in a metal, make the known error itself unsure. The one of Np(VI) was missed by 16 mm/s when it was left out of the fit. We haven't compared this nucleus's calculated couplings with measured ones.", "Spin–orbit coupling is left out, which can move the gradients at and beside Pb and Np. In our tests it moved some heavy elements' by next to nothing, and Bi's in Bi₂Se₃ by over half.", "The gradients are those of the magnetic state, whose order, uneven filling of the orbitals or slight distortion can give a site a gradient or an asymmetry that the structure's symmetry forbids.", "The line was fitted to shifts from −57 to +35 mm/s, so one outside that range may be further off.", "The remaining notes are on the crystal's structure and ground state.", "A partly filled 5f shell has several states in r²SCAN, and a calculation can end in one that is up to 0.1 eV per atom above the lowest, with another gap and another ranking of the magnetic orders.", "The ground state's moments on neptunium are the spins alone, without the orbital moments that spin–orbit coupling brings. The real moments on neptunium, and their order, may be quite different, or they may vanish.", "r²SCAN puts the filled 5f levels of neptunium too high and the empty ones too low, so the real gap may be much wider than r²SCAN's, as it was by 1.5 to 2 eV in our tests of three dioxides.", "With spin–orbit coupling a gap in r²SCAN is usually too narrow, so it needn't be nearer the real one than the gap without.", "r²SCAN can choose the wrong magnetic order, or give one to a crystal that really has none."], "values": {"sites": {"Np": {"isomer_shift_mm_per_s": -62, "quadrupole_coupling_mm_per_s": null}}}, "structure": {"cell": {"a": 5.667, "b": 5.808, "c": 9.89, "beta": 124.86}, "sites": [["Na", "4e", 0.2394, 0.0425, 0.7488], ["Pb", "2a", 0, 0, 0], ["Np", "2d", 0.5, 0, 0.5], ["O", "4e", 0.1546, 0.1947, 0.4498], ["O", "4e", 0.2565, 0.7094, 0.4459], ["O", "4e", 0.3566, 0.0352, 0.2564]], "relaxed_in": "r²SCAN", "starting_structure": "a calculated one from the Alexandria database"}, "ground_state": {"method": "r²SCAN", "program": "dft", "energy_above_hull_meV_per_atom": 26, "magnetic_order": "antiferromagnetic"}, "notes_on_the_results": {"notes": ["At Np the calculation gives a quadrupole coupling eQVzz of −23.43 mm/s, from Vzz = −12.0 at 67° to its shortest bond (to O) and η = 0.36, with Vzz in 10²¹ V/m².", "No quadrupole coupling is given as a value, since the f shell may be partly filled, and this calculation can't be relied on for which of its orbitals are filled.", "No hyperfine field is given, since at Np it usually comes mostly from the 5f electrons' orbital moment, which needs spin–orbit coupling."]}, "run_times": {"this_property": ["r²SCAN single point with electric field gradients (20 atoms, 150 k-points, spin-polarised, 800 eV cutoff): 3.5 min on 16 vCPUs (Intel Xeon)."]}}